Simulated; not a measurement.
{"formula": "LiSn2F5", "space_group": "Cc", "property": "refractive index and optical absorption", "method": {"name": "r²SCAN by independent particles, moved to HSE06's gap, without excitons, local fields, phonons or spin–orbit coupling", "program": "dft", "known_error": "In our tests on 54 crystals with direct gaps over 1.2 eV, it missed the refractive index measured below the gap by 3% on average, while Abbe numbers were about a quarter too high, and absorption near the edge was often only half the measured."}, "notes": ["The onsets rest on HSE06's gap, which is too narrow in such halides, and leave out excitons, which lower a real edge and so take back part of that error. In our tests on five, that gap lay from 1.5 eV under the measured edge of absorption to 0.3 above it.", "Coordinates of k are in the reciprocal axes of the conventional cell.", "The remaining notes are on the crystal's structure and ground state.", "The gap of a halide in r²SCAN is typically 25 to 35% too narrow, by our tests."], "values": {"refractive_index_at_long_wavelengths": 1.81, "electronic_permittivity": 3.27, "refractive_index_at_589_nm": 1.86, "refractive_index_at_589_nm_by_polarisation": {"nearly perpendicular to the ab plane": 1.81, "at 5° from a": 1.88, "along b": 1.9}, "birefringence_at_long_wavelengths": 0.075, "birefringence_at_589_nm": 0.096, "abbe_number": 21, "onset_of_direct_absorption_at_1_per_μm_eV": 4.64, "onset_above_band_gap_eV": 0.45, "onset_of_direct_absorption_at_10_per_μm_eV": 4.84, "direct_absorption_at_589_nm_per_μm": 0, "efficiency_of_an_ideal_solar_cell_0.5_μm_thick_by_direct_absorption_percent": 0.0}, "structure": {"cell": {"a": 13.153, "b": 5.299, "c": 8.333, "beta": 124.84}, "sites": [["Li", "4a", 0, 0.0082, 0], ["Sn", "4a", 0.1216, 0.4632, 0.4224], ["Sn", "4a", 0.3196, 0.0052, 0.3904], ["F", "4a", 0.0121, 0.1856, 0.2167], ["F", "4a", 0.0507, 0.34, 0.5946], ["F", "4a", 0.1752, 0.0508, 0.0885], ["F", "4a", 0.3338, 0.3638, 0.8275], ["F", "4a", 0.4447, 0.1614, 0.318]], "relaxed_in": "r²SCAN", "starting_structure": "a calculated one from the Alexandria database"}, "ground_state": {"method": "r²SCAN", "program": "dft", "energy_above_hull_meV_per_atom": 59, "magnetic_order": "none"}, "notes_on_the_results": {"notes": ["Every transition is moved up by 0.68 eV, which makes the least direct gap 4.64 eV, as in HSE06. The band gap in HSE06 is 4.19 eV, and without phonons nothing is absorbed between the two.", "The transition across r²SCAN's least direct gap, at a point near k = (0.87, 0.37, 0.08), is weak: its Kane energy 2|p|²/m is 0.41 eV, as a mean over polarisations. The first transition at that point whose mean Kane energy is 1 eV or more lies 0.45 eV higher.", "Some polarisation reaches 1 per μm at 4.64 eV, and at 4.82 eV all of them do, a spread of 0.18 eV. The first polarisation lies along b and the last nearly perpendicular to the ab plane, 90° apart.", "Up to 12 eV, the mean ε₂, smoothed by 0.1 eV, has peaks of 5.4 at 5.8 eV and 3.1 at 8.6 eV.", "The remaining notes are on the crystal's structure and ground state.", "Another structure of this formula, one built by analogy with a form of NaSn₂F₅, in space group P4_2bc, lies 53 meV per atom below the crystal."]}, "run_times": {"this_property": ["HSE06 single point with band energies (16 atoms, 30 k-points, bands at 6 k-points): 17 s on 16 vCPUs (AMD EPYC).", "r²SCAN single point with independent-particle optics (16 atoms, 72 k-points, 117 bands, k·p interpolation between the k-points): 28 s on 4 vCPUs (AMD EPYC).", "r²SCAN single point with independent-particle optics (16 atoms, 72 k-points, 1 k-point for the optics, 29 empty bands): 15 s on 4 vCPUs (AMD EPYC).", "Together these used 7.4 vCPU-minutes."]}}